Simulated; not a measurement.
{"formula": "ScMnAu4", "space_group": "P4/mmm", "property": "Mössbauer parameters", "of": {"nucleus": "197Au"}, "method": {"name": "r²SCAN", "program": "dft", "known_error": "Those of linear gold(I) were 11 to 38% too small, and those of square-planar gold(III) up to 1.9 mm/s off, most of all where the measured one is near zero. These runs use the DFT code's usual PAW data, as the ground state did."}, "notes": ["The hyperfine field rests on the calculated magnetic order, leaves out its orbital and dipolar parts, which can be as large, and isn't given as a value. It has hardly been tested at this nucleus, and may be several times off.", "Spin–orbit coupling is left out, which can move the gradients at and beside Au. In our tests it moved some heavy elements' by next to nothing, and Bi's in Bi₂Se₃ by over half.", "The gradients are those of the magnetic state, whose order, uneven filling of the orbitals or slight distortion can give a site a gradient or an asymmetry that the structure's symmetry forbids.", "The line was fitted to shifts from −1.47 to +2.45 mm/s, so one outside that range may be further off.", "The remaining notes are on the crystal's structure and ground state.", "r²SCAN can give a metal moments that are too large, or that the real one lacks, and can choose the wrong order."], "structure": {"cell": {"a": 3.497, "c": 8.646}, "sites": [["Sc", "1a", 0, 0, 0], ["Mn", "1d", 0.5, 0.5, 0.5], ["Au", "2g", 0, 0, 0.3403], ["Au", "2h", 0.5, 0.5, 0.1681]], "relaxed_in": "r²SCAN", "starting_structure": "a calculated one from the Open Quantum Materials Database"}, "values": {"sites": {"Au1": {"isomer_shift_mm_per_s": null, "quadrupole_splitting_mm_per_s": -0.85, "Vzz_1e21_V_per_m2": -8.02, "asymmetry": 0, "Vzz_axis": "along c (along its bonds to Au and Sc)", "contact_hyperfine_field_T": null}, "Au2": {"isomer_shift_mm_per_s": null, "quadrupole_splitting_mm_per_s": -1.52, "Vzz_1e21_V_per_m2": -14.3, "asymmetry": 0, "Vzz_axis": "along c (along its bonds to Au and Mn)", "contact_hyperfine_field_T": null}}}, "ground_state": {"method": "r²SCAN", "program": "dft", "energy_above_hull_meV_per_atom": 18, "magnetic_order": "antiferromagnetic"}, "notes_on_the_results": {"notes": ["The parameters are for atoms at rest. Velocities are for the γ ray of 77.3 keV. The splitting has the sign of eQVzz, for the ground level's tabulated quadrupole moment Q of +547 mb (Stone, IAEA, INDC(NDS)-0833, 2021). A site's number counts its element's sites in the structure's order.", "At Au1 the isomer shift comes out as +2.58 mm/s.", "At Au1 the calculation gives a contact hyperfine field of size 116.3 T.", "At Au2 the isomer shift comes out as +3.88 mm/s.", "At Au2 the calculation gives a contact hyperfine field of size 18.6 T.", "By Löwdin's projections in the DFT code, Au1's d orbitals hold 9.73 electrons, and dxy + dx²−y² − (dxz + dyz)/2 − dz² is +0.03, with z along the axis of Vzz; Au2's d orbitals hold 9.65 electrons, and dxy + dx²−y² − (dxz + dyz)/2 − dz² is +0.01, with z along the axis of Vzz. These counts move charge from anions to cations, so they compare only between sites with like neighbours, and to about 0.03 electron. A positive imbalance makes Vzz more positive, but uneven p orbitals, which aren't counted, often outweigh it.", "The isomer shift is against a source in Pt, from the density at the nucleus by a straight line that is fitted to the measured shifts of 12 sites. It misses those by nearly a fifth of their range, so the shift isn't given as a value."]}, "run_times": {"this_property": ["r²SCAN single point with electric field gradients (12 atoms, 900 k-points, spin-polarised): 94 s on 16 vCPUs (Intel Xeon).", "r²SCAN single point with electric field gradients on a coarser k-mesh as a check (12 atoms, 392 k-points, spin-polarised): 2.4 min on 4 vCPUs (Intel Xeon).", "r²SCAN single point (12 atoms, 392 k-points, spin-polarised): 26 s on 16 vCPUs (AMD EPYC).", "Together these used 42 vCPU-minutes."]}}